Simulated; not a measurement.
{"formula": "CeCoF6", "space_group": "R-3m", "property": "effective masses", "method": {"name": "r²SCAN+U without spin–orbit coupling or phonons, as the bare bands' conductivity masses, averaged over each edge's carriers at 300 K", "program": "The DFT code and BoltzTraP2 26.3.1"}, "notes": ["A carrier's mass is the harmonic mean over directions.", "The distance to the next band is the least at one k-point, among the states within 0.1 eV of the edge.", "The masses are averaged over magnetic domains.", "The moments are held in their order, which a real crystal may have lost at 300 K. Another order, even of nearly the same energy, can halve or double a heavy mass.", "Values are capped at 50 mₑ. A heavier mass is only rough, and the interpolation's noise can make it far too light.", "These masses can depend strongly on the U, and with the same U two codes differed by a quarter in one of our tests. Real carriers in such a crystal may hop as small polarons, which are left out.", "The remaining notes are on the crystal's structure and ground state.", "In our tests on five chlorides and bromides, the gap in r²SCAN with a U was up to 1.5 eV too narrow. We have tested no fluoride, whose gap may be several eV too narrow.", "r²SCAN+U can choose the wrong magnetic order, or give one to a crystal that really has none.", "With a U, an order of the d orbitals can distort a crystal far more than it really does."], "caution": "Some of these results are doubtful; see the notes after them.", "values": {"electron_mass_mₑ": "over 50", "electron_masses_by_direction_mₑ": {"in the ab plane": "over 50", "along c": "over 50"}, "electron_density_of_states_mass_mₑ": 48, "effective_density_of_conduction_states_at_300_K_per_cm3": 8.4e+21, "distance_to_the_next_conduction_band_of_its_spin_eV": 0.03, "hole_mass_mₑ": 42, "hole_masses_by_direction_mₑ": {"in the ab plane": "over 50", "along c": 29}, "hole_density_of_states_mass_mₑ": 20, "effective_density_of_valence_states_at_300_K_per_cm3": 2.2e+21, "distance_to_the_next_valence_band_of_its_spin_eV": 0.0}, "structure": {"cell": {"a": 5.952, "c": 14.375}, "sites": [["Ce", "3a", 0, 0, 0], ["Co", "3b", 0, 0, 0.5], ["F", "18h", 0.1613, 0.8387, 0.5797]], "relaxed_in": "r²SCAN+U (U = 1 eV on Ce and 2.3 eV on Co)", "starting_structure": "a calculated one from the Alexandria database"}, "ground_state": {"method": "r²SCAN+U", "program": "dft", "energy_above_hull_meV_per_atom": 48, "magnetic_order": "antiferromagnetic", "kind_of_order_is_decided_in_this_method": false}, "notes_on_the_results": {"notes": ["Electrons: 29000 mₑ in the ab plane and 28000 along c, with a harmonic mean of 29000. Their density-of-states mass, with all bands and valleys, is 48.3 mₑ. At the edge's own wavevector, the next band of its spin lies 0.03 eV higher. Among the states within 0.1 eV of the edge, that vertical distance is no smaller.", "Holes: 55 mₑ in the ab plane and 28.9 along c, with a harmonic mean of 42.4. Their density-of-states mass, with all bands and valleys, is 19.9 mₑ. At the edge's own wavevector, the next band of its spin lies 0.06 eV lower. Among the states within 0.1 eV of the edge, that vertical distance falls to zero.", "The gap of these bands, 1.08 eV, is well under HSE06's, 1.95, but HSE06 can overstate the gaps of such compounds, so either may be the nearer.", "The conduction band may be cerium's 4f, which r²SCAN misplaces.", "The magnetic cell is twice as large as the crystal's primitive cell. That folds the bands, so the next band can be the same one, brought from another wavevector.", "The remaining notes are on the crystal's structure and ground state.", "The crystal's structure is within 0.1 Å of space group Fm-3m.", "The crystal's relaxation began in space group Fm-3m with 8 atoms in the primitive cell, and didn't keep that symmetry.", "The magnetic order is undecided, since the lowest states are too close to rank with confidence.", "The gap depends on the order: in r²SCAN+U and on the same k-points, another state, with a net moment of 3.0 μB per formula unit, has a gap that is 0.06 eV narrower."], "on_the_method": {"known_error": "We have no test on magnets or on bands as narrow as its electrons' and holes', whose masses depend strongly on the functional and the U, and whose real carriers often hop as small polarons."}}, "run_times": {"this_property": ["r²SCAN+U single point with band energies, 4 runs (16 atoms, 160 k-points, spin-polarised): from 26 s (bands at 40 k-points) to 50 s (bands at 320 k-points) on 16 vCPUs (AMD EPYC), summing to 2.5 min.", "BoltzTraP2, band interpolation and Boltzmann transport (16 atoms, 28 bands, 63 irreducible k-points): 7 s on 4 vCPUs (Intel Xeon).", "Together these used 41 vCPU-minutes."]}}